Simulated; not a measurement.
{"formula": "ZrAuAl", "space_group": "P-62m", "property": "optical response and colour of a metal", "method": {"name": "r²SCAN", "program": "dft", "known_error": "In our tests on 21 metals, its reflectance near 633 nm missed the measured one by 4 percentage points in the median, but by 19 to 28 in copper, TiN and AuAl₂, and in an earlier test by 38 in VN."}, "notes": ["The spectrum is that of independent particles, without local fields or spin–orbit coupling. The free electrons' damping isn't calculated, but taken as 0.1 eV. The transitions between bands are smeared by 0.1 eV, and their lifetimes, which would smooth peaks and dips, are left out.", "A reflectance is a flat surface's at normal incidence, and the colour is that of its mirror reflection in daylight. They and ε are means over polarisations. The film is free-standing and has that mean ε, and the sunlight is AM1.5G. The sphere is far smaller than the wavelength, and a value for a range is a mean over photon energy. The dip is the lowest clear local minimum from 390 to 750 nm, and its place is only rough.", "r²SCAN puts the filled d bands of Au too high, so any transitions from them begin too low, in a true metal by some tenths of an eV."], "caution": "Some of these results are doubtful; see the notes after them.", "structure": {"cell": {"a": 6.834, "c": 4.129}, "sites": [["Zr", "3f", 0.4169, 0, 0], ["Au", "1a", 0, 0, 0], ["Au", "2d", "1/3", "2/3", 0.5], ["Al", "3g", 0.7504, 0, 0.5]], "relaxed_in": "r²SCAN", "starting_structure": "a calculated one from the Open Quantum Materials Database"}, "values": {"unscreened_plasma_energy_of_free_electrons_eV": null, "polarisation_of_plasmon_and_onset": "none, as they are those of the mean ε", "lowest_plasmon_eV": null, "interband_onset_eV": null, "reflectance_percent": {"450 nm": 57, "550 nm": 50, "633 nm": 53, "650 nm": 53}, "permittivity_at_633_nm": {"ε1": 6.3, "ε2": 23}, "dip_in_reflectance": {"wavelength_nm": 550, "reflectance_percent": 50}, "interband_ε2": {"0.5 eV": 39, "0.75 eV": 33, "1 eV": 32, "1.25 eV": 40, "1.5 eV": 26, "2 eV": 23, "3 eV": 14, "5 eV": 11}, "colour_CIELAB": {"L*": 77, "a*": 2, "b*": -4, "C*": 5}, "sunlight_absorbed_by_an_opaque_piece_percent": 45, "daylight_through_a_10_nm_film_percent": 20, "width_of_hyperbolic_range_eV": 0.0, "absorption_of_a_small_sphere_in_water_um2_per_um3": {"400 to 700 nm": 13, "700 to 1350 nm": 4.0}, "mean_interband_ε2_from_800_to_2500_nm": 34}, "ground_state": {"method": "r²SCAN", "program": "dft", "energy_above_hull_meV_per_atom": 0, "magnetic_order": "none"}, "notes_on_the_results": {"notes": ["In this method it is a semimetal, whose few free carriers depend on how the Fermi level is smeared. Their plasma energy comes out about 1.1 eV (1.0 across c and 1.4 along c), which is too rough to count as a value, and the plasmon gets none either.", "Up to 8 eV, the mean ε₂ of the transitions between bands has local peaks of 43 at 0.4 eV, 39 at 1.2 eV, 12 at 4.8 eV and 8.8 at 6.5 eV. It is already over 1 at 0.3 eV, the lowest energy that is looked at, so no onset is given.", "Between 0.5 and 5 eV, a small sphere of it in water absorbs with its most prominent peak at 3.76 eV, where its cross-section for each volume is 39 μm² per μm³ and ε is −1.7 + 8.8i for the polarisation that absorbs most. By 5 eV that cross-section has risen further, to 48. The sphere's plasmon needs ε₁ near −3.5 and a small ε₂.", "From 3.41 eV to 3.84 eV, ε₁ is negative for one polarisation and positive for another, and that is the widest of several such stretches. But to count as hyperbolic it has to be larger in size than ε₂ in both, and no such range is 0.05 eV wide. Within that stretch it comes nearest at 3.73 eV, where ε is −2.2 + 9.3i across c and 2.1 + 9.2i along c."]}, "run_times": {"this_property": ["r²SCAN single point with independent-particle optics (9 atoms, 539 k-points, 115 bands, k·p interpolation between the k-points): 1.7 min on 4 vCPUs (Intel Xeon)."]}}